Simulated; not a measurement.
{"formula": "C14H10O4Sn", "space_group": "P-1", "property": "Bader charges", "method": {"name": "r²SCAN+rVV10, with Bader's analysis of the density", "program": "our DFT code", "known_error": "In our tests on over 100 crystals, our DFT code's and VASP's mean charges of an element differed by 0.01 e in the median, and by about 0.3 e at most, in perchlorates, where our DFT code's match a calculation with all the electrons."}, "notes": ["Sites are numbered by element in the order of the structure's list, and are given only where an element's atoms differ by 0.05 e or more.", "A Bader charge is not an oxidation state: in a salt it's usually smaller, and in an alloy it also counts how the atoms share the space.", "Our own script averages the atoms' charges, and gives any maximum of the density on a bond between two like atoms of a non-metal or metalloid to those atoms.", "The values leave out spin–orbit coupling.", "The remaining notes are on the crystal's structure and ground state.", "In a crystal of molecules, the gap in r²SCAN+rVV10 was typically 35 to 45% narrower than by G₀W₀ in our tests."], "structure": {"cell": {"a": 7.422, "b": 7.412, "c": 11.767, "alpha": 78.84, "beta": 85.41, "gamma": 74.39}, "sites": [["Sn", "2i", 0.0998, 0.0662, 0.2827], ["H", "2i", 0.0603, 0.2973, 0.543], ["H", "2i", 0.0871, 0.5077, 0.1712], ["H", "2i", 0.1314, 0.4783, 0.3661], ["H", "2i", 0.2027, 0.3723, 0.0106], ["H", "2i", 0.2602, 0.117, 0.6882], ["H", "2i", 0.281, 0.6473, 0.6314], ["H", "2i", 0.3513, 0.4974, 0.8424], ["H", "2i", 0.3616, 0.0323, 0.9094], ["H", "2i", 0.4267, 0.7944, 0.8014], ["H", "2i", 0.425, 0.4997, 0.2903], ["C", "2i", 0.1522, 0.5944, 0.1038], ["C", "2i", 0.1517, 0.7698, 0.1317], ["C", "2i", 0.2072, 0.292, 0.5247], ["C", "2i", 0.2201, 0.5143, 0.0064], ["C", "2i", 0.2207, 0.9214, 0.0562], ["C", "2i", 0.2486, 0.3952, 0.419], ["C", "2i", 0.3085, 0.5882, 0.9072], ["C", "2i", 0.313, 0.9073, 0.9475], ["C", "2i", 0.3268, 0.1809, 0.611], ["C", "2i", 0.3482, 0.8011, 0.4735], ["C", "2i", 0.3512, 0.7636, 0.8827], ["C", "2i", 0.4006, 0.6785, 0.5797], ["C", "2i", 0.425, 0.4075, 0.3743], ["C", "2i", 0.4779, 0.8654, 0.3837], ["O", "2i", 0.0839, 0.8052, 0.2323], ["O", "2i", 0.1744, 0.8625, 0.4505], ["O", "2i", 0.1952, 0.0759, 0.0955], ["O", "2i", 0.4013, 0.9747, 0.2913]], "relaxed_in": "r²SCAN+rVV10", "starting_structure": "a measured one from the Crystallography Open Database"}, "values": {"mean_charges_e": {"Sn": 1.43, "H": 0.07, "C": 0.2, "O": -1.23}, "charges_of_unlike_sites_e": {"H1": 0.1, "H2": 0.05, "H3": 0.07, "H4": 0.11, "H5": 0.07, "H6": 0.06, "H7": 0.03, "H8": 0.08, "H9": 0.09, "H10": 0.05, "C1": -0.03, "C2": 0.73, "C3": -0.03, "C4": -0.02, "C5": 0.79, "C6": -0.02, "C7": -0.01, "C8": -0.03, "C9": -0.03, "C10": 0.79, "C11": -0.03, "C12": -0.03, "C13": -0.03, "C14": 0.73}, "mean_basin_volumes_Å3": {"Sn": 26.7, "H": 6.4, "C": 10.3, "O": 15.6}}, "ground_state": {"method": "r²SCAN+rVV10", "program": "our DFT code", "energy_above_hull_meV_per_atom": 261, "magnetic_order": "none"}, "notes_on_the_results": {"notes": ["The basins leave out 3% of the cell, where the density is under 0.001 electrons per bohr³."]}, "run_times": {"this_property": ["Our DFT code, r²SCAN+rVV10 single point with Bader charges (58 atoms, 75 k-points): 55 s on 16 vCPUs (AMD EPYC)."]}}